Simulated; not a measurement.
{"formula": "HgAl2S4", "space_group": "Fd-3m", "property": "orbital make-up of the electronic states", "method": {"name": "r²SCAN, with Löwdin's projections of the states", "program": "our DFT code", "known_error": "In our tests on 61 crystals, our DFT code and VASP agreed within 0.05 eV on a centre and 1 point on a share nine times in ten, but another choice of orbitals often changes a share by 10 to 60% of itself, and typically moves a centre by 0.1 eV, or by 0.3 for an early metal's d and 0.7 for a metal's p."}, "notes": ["Our DFT code projects the states on free atoms' orbitals, made orthogonal by Löwdin's method, and our own script averages over energy, so counts and shares are approximate.", "A shell's centre is the mean energy of the middle 80% of its filled states, over all its element's atoms, and its marks are the means around their 10% and 90% points. Its count includes its share of the bonds, so a formally empty shell has one too.", "Energies are from the valence-band top, and states are counted down to −17 eV. A shell may have gaps between its marks, so its centre is a mean and needn't be a level. Weight in a distant band can pull a mark far out, and the centre too.", "The shares of the highest filled and the lowest empty state are means over any states that are degenerate with them. Those within 0.3 eV can differ, since a flatter band nearby can outweigh that state.", "These states are calculated without spin–orbit coupling, which would split Hg 5d.", "The remaining notes are on the crystal's structure and ground state.", "A real form can lie above another if it is made at high pressure or temperature. DFT can also misrank two forms, as r²SCAN puts rutile above anatase, and hcp Co above bcc.", "The gap in r²SCAN is typically 20 to 30% too narrow, by our tests."], "caution": "Some of these results are doubtful; see the notes after them.", "values": {"filled_shells": {"Hg 5d": {"electrons_per_atom": 9.9, "centre_eV": -6.28, "lower_mark_eV": -6.9, "upper_mark_eV": -4.0}, "Al 3p": {"electrons_per_atom": 1.7, "centre_eV": null, "lower_mark_eV": null, "upper_mark_eV": -1.7}, "S 3p": {"electrons_per_atom": 4.8, "centre_eV": -2.57, "lower_mark_eV": -5.9, "upper_mark_eV": -0.6}}, "shares_within_0.3_eV_of_the_valence_band_top_percent": {"S 3p": 88, "Hg 5d": 6, "Al 3p": 3, "the rest": 3}, "shares_within_0.3_eV_of_the_conduction_band_bottom_percent": {"S 3p": 22, "Al 3p": 1, "the rest": 78}, "shares_of_the_highest_filled_state_percent": {"S 3p": 86, "Hg 5d": 7, "Al 3p": 5, "the rest": 2}, "shares_of_the_lowest_empty_state_percent": {"S 3p": 16, "the rest": 84}}, "structure": {"origin_choice": 2, "cell": {"a": 10.318}, "sites": [["Hg", "8a", 0.125, 0.125, 0.125], ["Al", "16d", 0.5, 0.5, 0.5], ["S", "32e", 0.265, 0.265, 0.265]], "relaxed_in": "r²SCAN", "starting_structure": "a calculated one from the Materials Project"}, "ground_state": {"method": "r²SCAN", "program": "our DFT code", "energy_above_hull_meV_per_atom": 19, "magnetic_order": "none"}, "notes_on_the_results": {"notes": ["Part of Al 3p lies far down, among the s bands, which pull its lower mark down to −13.3 eV, and can pull its centre too, which comes out at −6.68 eV, so neither is given as a value.", "The rest of the states lies in shells that aren't named, such as most elements' outer s, or in no orbital, as between the atoms. At the conduction-band bottom it is so large that the named shells are a poor description. Most metals' empty p shells aren't projected on, so their neighbours' counts and shares take in part of that weight.", "The remaining notes are on the crystal's structure and ground state.", "The crystal lies 19 meV per atom above another structure of this formula, a measured one (COD 1537365) in space group I-4."]}, "run_times": {"this_property": ["Our DFT code, r²SCAN single point with density of states (14 atoms, 5×5×5 k-mesh, 10×10×10 k-mesh for the density of states): 8 s on 16 vCPUs (AMD EPYC)."]}}